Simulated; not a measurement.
{"formula": "Ca2Ni4SbAs3", "space_group": "P-4m2", "property": "orbital make-up of the electronic states", "method": {"name": "r²SCAN, with Löwdin's projections of the states", "program": "our DFT code", "known_error": "In our tests on 61 crystals, our DFT code and VASP agreed within 0.05 eV on a centre and 1 point on a share nine times in ten, but another choice of orbitals often changes a share by 10 to 60% of itself, and typically moves a centre by 0.1 eV, or by 0.3 for an early metal's d and 0.7 for a metal's p."}, "notes": ["Our DFT code projects the states on free atoms' orbitals, made orthogonal by Löwdin's method, and our own script averages over energy, so counts and shares are approximate.", "A shell's centre is the mean energy of the middle 80% of its filled states, over all its element's atoms, and its marks are the means around their 10% and 90% points. Its count includes its share of the bonds, so a formally empty shell has one too.", "Energies are from the Fermi level, and states are counted down to −12 eV, or −17 for Sb 5s, Sb 5p, As 4s and As 4p. A shell may have gaps between its marks, so its centre is a mean and needn't be a level. Weight in a distant band can pull a mark far out, and the centre too.", "Densities of states are of both spins, and are converged to about 5%, except beside narrow peaks and in dips. Those at the Fermi level are averaged over about 0.1 eV, so beside a steep edge they take in its tail.", "The rest of the states lies in shells that aren't named, such as most elements' outer s, or in no orbital, as between the atoms. Most metals' empty p shells aren't projected on, so their neighbours' counts and shares take in part of that weight.", "The empty d shell of Ca is projected on for the shares, and not for the counts.", "The d shell of Ca is wide enough to take in part of the neighbours' states, so its weight at the Fermi level can be too high.", "These states are calculated without spin–orbit coupling, which would split Sb 5p."], "values": {"filled_shells": {"Ni 3d": {"electrons_per_atom": 9.0, "centre_eV": -1.95, "lower_mark_eV": -3.7, "upper_mark_eV": -0.8}, "Sb 5s": {"electrons_per_atom": 1.7, "centre_eV": -10.06, "lower_mark_eV": -13.1, "upper_mark_eV": -3.6}, "Sb 5p": {"electrons_per_atom": 3.6, "centre_eV": -4.2, "lower_mark_eV": null, "upper_mark_eV": -1.0}, "As 4s": {"electrons_per_atom": 1.7, "centre_eV": -11.7, "lower_mark_eV": -13.0, "upper_mark_eV": -6.6}, "As 4p": {"electrons_per_atom": 4.1, "centre_eV": -4.04, "lower_mark_eV": -6.0, "upper_mark_eV": -1.1}}, "states_at_the_fermi_level_per_eV_per_atom": 0.57, "mean_states_per_eV_per_atom_in_ranges_from_the_fermi_level": {"−1.5 to 0 eV": 0.91, "−0.3 to 0 eV": 0.68, "0 to 0.3 eV": 0.46, "0 to 1.5 eV": 0.34}, "shares_at_the_fermi_level_percent": {"Ni 3d": 51, "As 4p": 22, "Ca 3d": 10, "Sb 5p": 6, "As 4s": 3, "Sb 5s": 1, "the rest": 7}, "states_at_the_fermi_level_per_eV_per_atom_of_its_element": {"Ca 3d": 0.28, "Ni 3d": 0.73, "Sb 5s": 0.074, "Sb 5p": 0.33, "As 4s": 0.058, "As 4p": 0.42}}, "structure": {"cell": {"a": 4.178, "c": 9.766}, "sites": [["Ca", "2g", 0, 0.5, 0.2349], ["Ni", "1a", 0, 0, 0], ["Ni", "1b", 0.5, 0.5, 0], ["Ni", "2g", 0, 0.5, 0.6359], ["Sb", "1c", 0.5, 0.5, 0.5], ["As", "1d", 0, 0, 0.5], ["As", "2g", 0, 0.5, 0.8749]], "relaxed_in": "r²SCAN", "starting_structure": "a calculated one from the Alexandria database"}, "ground_state": {"method": "r²SCAN", "program": "our DFT code", "energy_above_hull_meV_per_atom": 52, "magnetic_order": "none"}, "notes_on_the_results": {"notes": ["Part of Sb 5p lies far down, among the s bands, which pull its lower mark down to −8.2 eV, so that isn't given as a value.", "Within 1.5 eV of the Fermi level the density of states, per eV and atom and averaged over about 0.1 eV, is highest (2.09) at the lower end of that range. Within 1.5 eV of the Fermi level it is lowest (0.16) at the upper end of that range."]}, "run_times": {"this_property": ["Our DFT code, r²SCAN single point with density of states, 2 runs (10 atoms, 324 k-points, 1,792-point k-mesh for the density of states): 35 to 38 s each on 16 vCPUs (AMD EPYC).", "Of these, the runs added for the analysis of the shells (methods run: r²SCAN) used 10 vCPU-minutes.", "Of these, the runs added for the analysis of the Fermi level (methods run: r²SCAN) used 9.3 vCPU-minutes.", "A calculation may also rest on runs that weren't added for it."]}}